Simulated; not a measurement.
{"film": "amorphous In–Ga–Zn oxide (In:Ga:Zn = 2:1:3)", "defect": "one added H", "method": "Plane-wave PAW DFT in VASP 6.6.1, with the potentials In_d, Ga_d_GW, Zn, O and H, at 450 eV, in a periodic amorphous cell of about 72 metal atoms, made self-consistent at the one k-point (¼, ¼, ¼). Each run begins with a rough one in PBEsol, which in a charged cell gives a BRMIX warning, as it starts from neutral atoms. Every run is a single point at a structure that r²SCAN relaxed in our DFT code, in a cell that a learned potential had quenched. A defect's structure is a minimum from a search about one site. It needn't be the lowest there, nor its charge the stable one. The cell has one defect for about 100 O, and a uniform background cancels any charge. Its O are matched to the perfect film's by the least movement, which also names any vacant site, and a distance from the defect is from the nearest of that site and its H. r²SCAN and LAK are meta-GGAs, and HSE06 is a screened hybrid. A shift is a core electron's binding energy, as XPS sees it, less its element's mean in the perfect cell. An initial-state shift has no hole, and is that of the depth of r²SCAN's 1s level, for the metals too. A shift with the hole comes from the cost in total energy of taking an electron from one atom's O 1s, In 3d, Ga 2p or Zn 2p shell and out of the cell, while the valence electrons relax, without spin, and the atoms and the other core electrons are held. That cost less the 1s level's depth is set against its mean over eight O, or two atoms of that metal, drawn at random from the perfect cell, and the difference is added to the initial-state shift. A defect's cell is aligned with the perfect one on the levels of the half of the atoms that lie furthest from the defect. The atoms described are any hydroxyl's O, the nearest metal to any H on metal and, where electrons are trapped, the nearby metal or pair of metals whose spheres gain most s electrons in r²SCAN. Beside an H, those must also match the metals that hold the electrons in our DFT code. If that leaves no O or no metal, the most changed one is added, which is that within 4 Å whose 1s level the defect moves most, up or down. In, Ga and Zn count as bonded to O within 2.65, 2.35 and 2.5 Å, and to H within 2.45, 2.2 and 2.25, and H to O within 1.3.", "film's_making": "The film is modelled by 7 cubic, periodic and stoichiometric cells of 162 atoms, with no surface and no hydrogen of their own. A learned potential cooled each from a melt, at 10 K/ps from 1,900 to 700 K, at no pressure. 3 more of this film's cells were dropped for beginning to crystallise. r²SCAN relaxed the cells to zero pressure, though a cube keeps a shear stress of about 1 GPa, and aged them: it put a vacancy (neutral, and +2) or a proton at each O, or a hydride beside each metal atom, relaxed, undid that and relaxed again, and kept any form that was over 0.04 eV lower with no O–O or metal–metal bond. A wider search can still find lower ones. A sputtered or ALD film isn't made so, and its structure may differ.", "known_errors": "An initial-state shift can have the wrong sign beside a defect: in our first 450 or so defects, r²SCAN's hole added 0.4 to 1.0 eV at a hydroxyl, and took 0.3 to 1.0 eV from a metal with trapped electrons, 0.2 ± 0.1 from a hydride's metal and 0.1 ± 0.2 from an O beside a vacancy. Beside a charged defect that was alone, with no free carriers, the shifts would be roughly 0.2 eV higher for each positive charge and lower for each negative one, which can be 100% of them, and that isn't added. The few drawn atoms leave the zero of the shifts with a hole unsure by about 0.04 eV, or 8% of a shift of 0.5 eV. In five defects' cells, a cutoff of 600 eV or four k-points moved r²SCAN's shifts by at most 0.01 eV, or 2% of their mean size. Between gases, such shifts were within about 5% of those of PySCF with all electrons, though each metal had only two or three gases. No larger cell was tried, and no second code has repeated a film.", "lab_check": "Against hydroxyls' measured O 1s shifts in eight crystalline hydroxides and oxyhydroxides, r²SCAN's were 14% (0.16 eV) off on average, mostly too small, which passes our bar of 25%. LAK's and HSE06's were 12% off. In amorphous InGaZnO₄, ZnGa₂O₄ and ZnAl₂O₄, seven separations of O 1s from a metal's line, less the same in that metal's own oxide, were 92% (0.23 eV) off in r²SCAN, which misses that bar, though the sources themselves scatter by 0.1 to 0.3 eV. The shifts of metal–metal bonds in GaSe and InSe had the right sign and were 33% too small, but are too few for a test. No shift at a vacancy or a hydride was checked.", "series": "XPS shifts: added H atoms in amorphous In–Ga–Zn oxide (In:Ga:Zn = 2:1:3)", "cell": {"name": "cell 3, site 135", "atoms_with_no_defect": "In24 Ga12 Zn36 O90", "side_Å": 12.69, "film's_density_g/cm³": 6.06}, "charge": "+1", "hydrogen_is": "a hydroxyl", "atoms_within_4_Å_of_the_defect_or_described_below,_by_their_numbers_in_this_cell,_xyz_in_Å": "H 162: 0.00 0.00 0.00; O 109: -0.14 0.82 0.52; O 102: 0.00 -1.85 -0.46; Zn 46: 1.93 -1.38 -0.28; Zn 47: 1.87 1.28 0.90; In 18: -1.45 1.82 -0.99; O 146: -1.33 -0.12 -2.23; In 2: -0.44 -0.17 2.57; In 6: -2.21 -1.40 -0.52; O 117: 2.54 0.44 -0.72; O 135: -2.29 -0.77 1.62; O 97: 0.42 2.27 -1.86; Zn 64: 0.33 -0.66 -2.99; O 75: 1.57 0.47 2.71; O 87: -3.18 0.68 -0.46; O 88: 0.26 -2.19 2.49; Zn 71: -0.37 -3.42 1.09; O 136: 2.97 -1.49 1.51; In 20: -3.20 1.30 1.52; O 101: -1.73 1.55 3.01; Zn 39: 0.28 -3.33 -1.83; O 91: -2.31 3.12 0.58", "about_this_form": ["A wider search in r²SCAN has since found a lower form at this site and charge."], "atoms": [{"line": "O 1s of atom 109", "is": "a hydroxyl's O", "neighbours_(and_how_many_O_each_metal_has)": "Zn at 2.10 Å (4 O), In at 2.24 Å (6 O), In at 2.30 Å (6 O); H at 0.984 Å", "from_the_defect_Å": 0.98, "in_the_perfect_film": "Zn at 1.95 Å (4 O), In at 2.12 Å (6 O), In at 2.22 Å (6 O), Zn at 2.26 Å (6 O)", "moved_from_there_Å": 0.57, "initial-state_shift_in_r²SCAN_eV": 0.93, "of_which_the_change_from_the_perfect_film_eV": 1.37, "shift_with_the_hole_eV": {"r²SCAN": 1.43, "LAK": 1.6, "HSE06": 1.44}}, {"line": "Zn 2p of atom 47", "is": "the most changed metal within 4 Å", "neighbours": "O at 1.94, 1.96, 2.01 and 2.10 Å; nearest metal Zn at 2.90 Å", "from_the_defect_Å": 2.44, "in_the_perfect_film": "O at 1.95, 1.97, 1.99 and 2.07 Å; nearest metal Zn at 2.89 Å", "moved_from_there_Å": 0.15, "initial-state_shift_in_r²SCAN_eV": 0.33, "of_which_the_change_from_the_perfect_film_eV": 0.36, "shift_with_the_hole_eV": {"r²SCAN": 0.34, "LAK": 0.35, "HSE06": 0.34}}], "other_atoms_within_4_Å": {"columns": "the atom (and its neighbours), its distance from the defect in Å, its initial-state shift in r²SCAN, and the change in that from the perfect film, in eV", "rows": ["O 102 (InZn3) 1.91 0.07 0.10", "Zn 46 (4 O) 2.39 0.32 0.03", "In 18 (6 O) 2.53 0.02 0.25", "O 146 (In2Zn2) 2.60 0.05 0.03", "In 2 (6 O) 2.61 -0.28 0.11", "In 6 (6 O) 2.66 0.23 0.15", "O 117 (In2Zn2) 2.67 0.06 0.04", "O 135 (In4) 2.91 -0.31 0.08", "O 97 (In2Zn2) 2.96 -0.02 0.04", "Zn 64 (3 O) 3.08 0.72 -0.02", "O 75 (In3Zn) 3.16 -0.23 0.18", "O 87 (In3Zn) 3.28 0.22 0.14", "O 88 (In2GaZn) 3.33 -0.04 0.09", "Zn 71 (5 O) 3.61 -0.17 0.07", "O 136 (InGaZn2) 3.65 -0.02 0.06", "In 20 (5 O) 3.77 0.01 0.11", "O 101 (In2Zn2) 3.80 -0.32 0.34", "Zn 39 (3 O) 3.81 0.90 0.09", "O 91 (In2GaZn) 3.93 0.07 0.37"]}, "initial-state_shifts_in_r²SCAN_of_the_cell's_89_O_other_than_a_hydroxyl's": {"mean_change_from_the_perfect_film_of_the_11_within_4_Å_eV": 0.13, "greatest_eV": {"here": 0.74, "at_the_same_sites_in_the_perfect_film": 0.71}, "number_over_+0.8_eV": {"here": 0, "at_the_same_sites_in_the_perfect_film": 0}}, "rough_addition_to_the_shifts_beside_the_defect_if_it_were_alone,_with_no_background_or_free_carriers,_as_a_point_charge_in_the_film's_calculated_static_permittivity_eV": 0.18, "mean_seconds_for_one_hole_on_16_vCPUs,_with_the_last_two_starting_from_r²SCAN's_orbitals": {"the start in PBEsol": 180, "r²SCAN": 324, "LAK": 390, "HSE06": 1928}, "run_times": ["r²SCAN ground state, with core levels and field gradients, in VASP, 2 runs (162 to 163 atoms): 492 to 637 s each on 16 vCPUs (Intel Xeon).", "single points with a core hole in r²SCAN, then LAK, then HSE06, in VASP, 2 runs (163 atoms): 2,650 to 2,998 s each on 16 vCPUs (Intel Xeon).", "LAK ground state, with core levels and field gradients, in VASP (163 atoms): 662 s on 16 vCPUs (AMD EPYC).", "HSE06 ground state, with core levels and field gradients, in VASP (163 atoms): 3,823 s on 16 vCPUs (Intel Xeon)."]}